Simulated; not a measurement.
{"formula": "La5RuZn2", "space_group": "Pbam", "property": "optical response and colour of a metal", "method": {"name": "r²SCAN", "program": "dft", "known_error": "In our tests on 21 metals, its reflectance near 633 nm missed the measured one by 4 percentage points in the median, but by 19 to 28 in copper, TiN and AuAl₂, and in an earlier test by 38 in VN."}, "notes": ["The spectrum is that of independent particles, without local fields or spin–orbit coupling. The free electrons' damping isn't calculated, but taken as 0.1 eV. The transitions between bands are smeared by 0.1 eV, and their lifetimes, which would smooth peaks and dips, are left out.", "A reflectance is a flat surface's at normal incidence, and the colour is that of its mirror reflection in daylight. They and ε are means over polarisations. The film is free-standing and has that mean ε, and the sunlight is AM1.5G. The sphere is far smaller than the wavelength, and a value for a range is a mean over photon energy.", "r²SCAN misplaces the f levels of La, so the transitions from or to them are unreliable.", "The lowest plasmon is taken as the first energy at which ε₁ rises through zero with an ε₂ under 2, or under 5 if that zero is sharp. The strongest peak of energy loss can lie far higher. Over 8 eV ε₁ often grazes zero, so the plasmon can be many eV wide, and another zero could have counted. Its energy hasn't been tested against measurement."], "structure": {"cell": {"a": 8.138, "b": 11.726, "c": 4.907}, "sites": [["La", "2a", 0, 0, 0], ["La", "4g", 0.1481, 0.3002, 0], ["La", "4h", 0.1786, 0.5849, 0.5], ["Ru", "2c", 0, 0.5, 0], ["Zn", "4h", 0.0647, 0.844, 0.5]], "relaxed_in": "r²SCAN", "starting_structure": "a calculated one from the Alexandria database"}, "values": {"unscreened_plasma_energy_of_free_electrons_eV": 2.15, "least_unscreened_plasma_energy_over_polarisations_eV": 1.81, "polarisation_of_plasmon_and_onset": "along c", "lowest_plasmon_eV": 11.1, "interband_onset_eV": null, "reflectance_percent": {"450 nm": 55, "550 nm": 60, "633 nm": 59, "650 nm": 60}, "permittivity_at_633_nm": {"ε1": -4.8, "ε2": 21}, "interband_ε2": {"0.5 eV": 86, "0.75 eV": 49, "1 eV": 41, "1.25 eV": 33, "1.5 eV": 28, "2 eV": 21, "3 eV": 11, "5 eV": 5.8}, "plasmonic_quality_−ε1/ε2_at_633_nm": 0.22, "colour_CIELAB": {"L*": 81, "a*": -2, "b*": 4, "C*": 4}, "sunlight_absorbed_by_an_opaque_piece_percent": 39, "daylight_through_a_10_nm_film_percent": 23, "width_of_hyperbolic_range_eV": 0.0, "absorption_of_a_small_sphere_in_water_um2_per_um3": {"400 to 700 nm": 18, "700 to 1350 nm": 4.8}, "mean_interband_ε2_from_800_to_2500_nm": 44}, "ground_state": {"method": "r²SCAN", "program": "dft", "energy_above_hull_meV_per_atom": 23, "magnetic_order": "none"}, "notes_on_the_results": {"notes": ["The free electrons' plasma energy is 2.15 eV (1.9 along a, 1.8 along b and 2.7 along c). The plasmon is given for light polarised along c, where the crystal conducts best. With the transitions between bands, the lowest plasmon lies at 11.10 eV, where that polarisation's ε₁ rises through zero and ε₂, with the free electrons' part, is 0.67.", "For light polarised along c, the ε₂ of the transitions between bands is already over 1 at 0.3 eV, the lowest energy that is looked at, so no onset is given. A clear window, in which it stays under 1 just above the plasmon, is looked for only where the plasmon lies under 5 eV.", "At 633 nm, depending on the polarisation, it reflects 60% along a, 60% along b and 58% along c, a contrast of 2 points.", "The absorption of a small sphere of it in water has no strong, clear peak between 0.5 and 5 eV, but rises to 94 μm² per μm³ by 5 eV. The sphere's plasmon needs ε₁ near −3.5 and a small ε₂.", "From 0.75 eV to 1.38 eV, ε₁ is negative for one polarisation and positive for another, and that is the widest of several such stretches. But to count as hyperbolic it has to be larger in size than ε₂ in both, and no such range is 0.05 eV wide. Within that stretch it comes nearest at 1.04 eV, where ε is 3.3 + 34i along a, −5.2 + 53i along b and −6.1 + 33i along c."]}, "run_times": {"this_property": ["r²SCAN single point with independent-particle optics (16 atoms, 126 k-points, 63-point k-mesh for the optics, 355 bands, k·p interpolation between the k-points): 5.1 min on 4 vCPUs (AMD EPYC)."]}}